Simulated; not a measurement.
{"formula": "Au8InSb2", "space_group": "P-1", "property": "plasma frequency and Fermi velocity", "method": {"name": "r²SCAN", "program": "The DFT code and BoltzTraP2 26.3.1", "known_error": "In our tests on 28 metals, its plasma frequencies missed the measured ones by 13% in the median and were mostly too high, most of all in the magnets Fe and FeSn, at 1.7 and 2.6 times the measured."}, "notes": ["BoltzTraP2 interpolated the bands from 10542 irreducible k-points. The sums over the Fermi surface are at 300 K, without spin–orbit coupling. The plasma frequency is Drude's, unscreened. All electrons are taken to have one mean free path λ, which isn't calculated. Correlations that make electrons heavier are left out."], "values": {"plasma_frequency_eV": 4.24, "rms_fermi_velocity_1e5_m_per_s": 6.81, "resistivity_times_mean_free_path_1e-16_ohm_m2": 20.2, "lowest_plasma_frequency_eV": 3.7, "highest_plasma_frequency_eV": 4.51, "resistivity_times_mean_free_path_along_best_axis_1e-16_ohm_m2": 18.1, "resistivity_times_mean_free_path_along_worst_axis_1e-16_ohm_m2": 24.9}, "structure": {"cell": {"a": 5.5, "b": 5.71, "c": 8.149, "alpha": 84.12, "beta": 85.71, "gamma": 64.71}, "sites": [["Au", "2i", 0.0689, 0.1957, 0.6641], ["Au", "2i", 0.1848, 0.6491, 0.6587], ["Au", "2i", 0.3636, 0.9166, 0.3921], ["Au", "2i", 0.3746, 0.2535, 0.9162], ["In", "1a", 0, 0, 0], ["Sb", "2i", 0.3465, 0.371, 0.2306]], "relaxed_in": "r²SCAN", "starting_structure": "a calculated one from the Alexandria database"}, "ground_state": {"method": "r²SCAN", "program": "dft", "energy_above_hull_meV_per_atom": 64, "magnetic_order": "none"}, "notes_on_the_results": {"notes": ["The plasma frequency is 4.51 eV at 8° from the normal to the bc plane, 4.45 at 8° from b and 3.70 at 9° from c, with a root mean square of 4.24. On their own k-mesh, these sums have 0.31 states per eV and atom at the Fermi level.", "The resistivity times λ is 18.1 × 10⁻¹⁶ Ω m² at 12° from [1−10], 18.8 at 14° from [110] and 24.9 at 12° from c, with a harmonic mean of 20.2."]}, "run_times": {"this_property": ["r²SCAN single point with band energies, 23 runs (11 atoms, 210 k-points): from 20 s (bands at 463 k-points) to 1.8 min (bands at 959 k-points) on 16 vCPUs, summing to 21 min.", "BoltzTraP2, band interpolation and Boltzmann transport, 3 runs (11 atoms, 5 bands): from 5 s (170 irreducible k-points) to 9 s (1,250 irreducible k-points) on 4 vCPUs (Intel Xeon), summing to 19 s.", "BoltzTraP2, band interpolation and Boltzmann transport, 2 runs (11 atoms, 5 bands): 32 s (3,700 irreducible k-points) and 4.5 min (10,542 irreducible k-points) on 32 vCPUs.", "Together these used 8.3 vCPU-hours."]}}